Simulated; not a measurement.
{"film": "amorphous In–Ga–Zn oxide (In:Ga:Zn = 2:1:1)", "defect": "one H in an oxygen vacancy", "method": "Plane-wave PAW DFT in VASP 6.6.1, with the potentials In_d, Ga_d_GW, Zn, O and H, at 450 eV, in a periodic amorphous cell of about 72 metal atoms, made self-consistent at the one k-point (¼, ¼, ¼). Each run begins with a rough one in PBEsol, which in a charged cell gives a BRMIX warning, as it starts from neutral atoms. Every run is a single point at a structure that r²SCAN relaxed in our DFT code, in a cell that a learned potential had quenched. A defect's structure is a minimum from a search about one site. It needn't be the lowest there, nor its charge the stable one. The cell has one defect for about 100 O, and a uniform background cancels any charge. Its O are matched to the perfect film's by the least movement, which also names any vacant site, and a distance from the defect is from the nearest of that site and its H. r²SCAN and LAK are meta-GGAs, and HSE06 is a screened hybrid. A shift is a core electron's binding energy, as XPS sees it, less its element's mean in the perfect cell. An initial-state shift has no hole, and is that of the depth of r²SCAN's 1s level, for the metals too. A shift with the hole comes from the cost in total energy of taking an electron from one atom's O 1s, In 3d, Ga 2p or Zn 2p shell and out of the cell, while the valence electrons relax, without spin, and the atoms and the other core electrons are held. That cost less the 1s level's depth is set against its mean over eight O, or two atoms of that metal, drawn at random from the perfect cell, and the difference is added to the initial-state shift. A defect's cell is aligned with the perfect one on the levels of the half of the atoms that lie furthest from the defect. The atoms described are any hydroxyl's O, the nearest metal to any H on metal and, where electrons are trapped, the nearby metal or pair of metals whose spheres gain most s electrons in r²SCAN. Beside an H, those must also match the metals that hold the electrons in our DFT code. If that leaves no O or no metal, the most changed one is added, which is that within 4 Å whose 1s level the defect moves most, up or down. In, Ga and Zn count as bonded to O within 2.65, 2.35 and 2.5 Å, and to H within 2.45, 2.2 and 2.25, and H to O within 1.3.", "film's_making": "The film is modelled by 8 cubic, periodic and stoichiometric cells of 171 atoms, with no surface and no hydrogen of their own. A learned potential cooled each from a melt, at 10 K/ps from 1,900 to 700 K, at no pressure. r²SCAN relaxed the cells to zero pressure, though a cube keeps a shear stress of about 1 GPa, and aged them: it put a vacancy (neutral, and +2) or a proton at each O, or a hydride beside each metal atom, relaxed, undid that and relaxed again, and kept any form that was over 0.04 eV lower with no O–O or metal–metal bond. A wider search can still find lower ones. A sputtered or ALD film isn't made so, and its structure may differ.", "known_errors": "An initial-state shift can have the wrong sign beside a defect: in our first 450 or so defects, r²SCAN's hole added 0.4 to 1.0 eV at a hydroxyl, and took 0.3 to 1.0 eV from a metal with trapped electrons, 0.2 ± 0.1 from a hydride's metal and 0.1 ± 0.2 from an O beside a vacancy. Beside a charged defect that was alone, with no free carriers, the shifts would be roughly 0.2 eV higher for each positive charge and lower for each negative one, which can be 100% of them, and that isn't added. The few drawn atoms leave the zero of the shifts with a hole unsure by about 0.04 eV, or 8% of a shift of 0.5 eV. In five defects' cells, a cutoff of 600 eV or four k-points moved r²SCAN's shifts by at most 0.01 eV, or 2% of their mean size. Between gases, such shifts were within about 5% of those of PySCF with all electrons, though each metal had only two or three gases. No larger cell was tried, and no second code has repeated a film.", "lab_check": "Against hydroxyls' measured O 1s shifts in eight crystalline hydroxides and oxyhydroxides, r²SCAN's were 14% (0.16 eV) off on average, mostly too small, which passes our bar of 25%. LAK's and HSE06's were 12% off. In amorphous InGaZnO₄, ZnGa₂O₄ and ZnAl₂O₄, seven separations of O 1s from a metal's line, less the same in that metal's own oxide, were 92% (0.23 eV) off in r²SCAN, which misses that bar, though the sources themselves scatter by 0.1 to 0.3 eV. The shifts of metal–metal bonds in GaSe and InSe had the right sign and were 33% too small, but are too few for a test. No shift at a vacancy or a hydride was checked.", "series": "XPS shifts: single H atoms in oxygen vacancies in amorphous In–Ga–Zn oxide (In:Ga:Zn = 2:1:1)", "cell": {"name": "cell 2, site 107", "atoms_with_no_defect": "In36 Ga18 Zn18 O99", "side_Å": 13.01, "film's_density_g/cm³": 6.1}, "charge": "+1", "hydrogen_is": "H on metal", "metals_about_the_vacant_site_in_the_perfect_film": "In3Zn", "atoms_within_4_Å_of_the_defect_or_described_below,_by_their_numbers_in_this_cell,_xyz_in_Å": "the vacant site: -0.12 0.09 -0.02; H 170: 0.00 0.00 0.00; In 31: -0.33 -1.63 0.77; In 5: 1.31 0.99 1.43; In 6: -2.28 0.87 -0.09; O 118: -2.09 -0.47 1.64; O 167: 1.40 2.23 -0.23; O 92: 0.58 -0.72 2.62; O 148: -1.96 0.37 -2.16; O 100: 0.41 -2.47 -1.36; O 98: -0.26 2.22 2.02; O 106: 0.80 0.27 -3.00; O 90: 3.08 -0.67 1.26; O 82: -1.99 2.92 -0.32; O 155: 1.25 -2.96 1.27; Ga 53: -0.73 1.26 -3.23; Zn 57: 0.40 -1.62 -3.05; O 91: -1.72 -3.11 0.45; In 10: 0.02 3.71 0.50; Ga 44: 2.17 -1.80 2.50; O 136: -3.83 -0.55 -0.56; O 134: -0.48 2.99 -2.66; Ga 40: 2.90 2.44 -1.23; O 125: 3.66 0.69 -1.46", "about_this_form": ["The film doesn't go back once this defect is undone, so its changes include a lasting rearrangement."], "atoms": [{"line": "O 1s of atom 90", "is": "the most changed O within 4 Å", "neighbours_(and_how_many_O_each_metal_has)": "Ga at 1.91 Å (5 O), In at 2.08 Å (4 O), In at 2.25 Å (6 O), In at 2.43 Å (5 O)", "from_the_defect_Å": 3.39, "in_the_perfect_film": "Ga at 1.89 Å (5 O), In at 2.17 Å (5 O), In at 2.22 Å (6 O), In at 2.61 Å (6 O)", "moved_from_there_Å": 0.19, "initial-state_shift_in_r²SCAN_eV": 0.91, "of_which_the_change_from_the_perfect_film_eV": 0.41, "shift_with_the_hole_eV": {"r²SCAN": 0.76, "LAK": 0.8, "HSE06": 0.8}}, {"line": "In 3d of atom 31", "is": "the nearest metal to an H on metal", "neighbours": "O at 2.05, 2.13, 2.26, 2.28 and 2.40 Å; H at 1.83 Å; nearest metal Ga at 3.05 Å", "from_the_defect_Å": 1.83, "in_the_perfect_film": "O at 2.05, 2.11, 2.12, 2.16, 2.17 and 2.56 Å; nearest metal In at 3.05 Å", "moved_from_there_Å": 0.31, "initial-state_shift_in_r²SCAN_eV": 0.41, "of_which_the_change_from_the_perfect_film_eV": 0.46, "shift_with_the_hole_eV": {"r²SCAN": 0.19, "LAK": 0.19, "HSE06": 0.19}}], "other_atoms_within_4_Å": {"columns": "the atom (and its neighbours), its distance from the defect in Å, its initial-state shift in r²SCAN, and the change in that from the perfect film, in eV", "rows": ["In 5 (5 O and 1 H, was 6 O) 2.18 0.00 0.29", "In 6 (5 O and 1 H, was 6 O) 2.29 0.49 0.35", "O 118 (In4) 2.63 0.20 0.34", "O 167 (In2Ga) 2.63 -0.19 -0.01", "O 92 (In3Ga) 2.78 0.40 0.06", "O 148 (InGa2) 2.84 0.11 0.22", "O 100 (In3Zn) 2.85 0.25 0.32", "O 98 (In2Zn) 2.95 -0.69 0.04", "O 106 (InGaZn) 3.11 -0.32 0.05", "O 82 (In3Ga) 3.40 0.32 0.11", "O 155 (In2GaZn) 3.46 0.56 -0.04", "Ga 53 (4 O) 3.47 -0.43 -0.03", "Zn 57 (4 O) 3.47 0.19 0.29", "O 91 (In3) 3.58 -0.18 0.15", "In 10 (7 O) 3.66 -0.36 -0.13", "Ga 44 (5 O) 3.77 0.29 0.07", "O 136 (In3Ga) 3.80 -0.21 0.00", "O 134 (InGa2) 3.93 0.10 -0.09", "Ga 40 (4 O) 3.99 -0.13 -0.18", "O 125 (In2Ga, was In2GaZn) 4.00 0.30 -0.08"]}, "initial-state_shifts_in_r²SCAN_of_the_cell's_98_O": {"mean_change_from_the_perfect_film_of_the_14_within_4_Å_eV": 0.1, "greatest_eV": {"here": 1.11, "at_the_same_sites_in_the_perfect_film": 1.22}, "number_over_+0.8_eV": {"here": 2, "at_the_same_sites_in_the_perfect_film": 1}}, "rough_addition_to_the_shifts_beside_the_defect_if_it_were_alone,_with_no_background_or_free_carriers,_as_a_point_charge_in_the_film's_calculated_static_permittivity_eV": 0.18, "mean_seconds_for_one_hole_on_16_vCPUs,_with_the_last_two_starting_from_r²SCAN's_orbitals": {"the start in PBEsol": 192, "r²SCAN": 351, "LAK": 408, "HSE06": 2216}, "run_times": ["r²SCAN ground state, with core levels and field gradients, in VASP, 2 runs (171 atoms): 487 to 496 s each on 16 vCPUs (AMD EPYC).", "single points with a core hole in r²SCAN, then LAK, then HSE06, in VASP, 2 runs (171 atoms): 2,577 to 3,759 s each on 16 vCPUs (AMD EPYC, Intel Xeon).", "LAK ground state, with core levels and field gradients, in VASP (171 atoms): 506 s on 16 vCPUs (AMD EPYC).", "HSE06 ground state, with core levels and field gradients, in VASP (171 atoms): 2,807 s on 16 vCPUs (Intel Xeon)."]}